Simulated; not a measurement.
{"material": "amorphous Si₆₉B₃₁ oxynitride with 45% N", "nominal_atomic_percent": {"B": 12.37, "N": 27.04, "O": 33.05, "Si": 27.53}, "how_its_cells_were_made": "The learned potential PET-MAD-S 1.6 cooled 6 melts of about 101 atoms (starting temperature 3800 to 4300 K) at 100 to 120 K/ps, with its pressure corrected to DFT's, to 45% of their starting temperature, and then to 300 K in a few ps. VASP, in r²SCAN+rVV10 without spin, then relaxed each glass's atoms and volume at 0 K. Springs kept the hot anions from pairing. So fast a quench leaves more disorder than a real glass has, and the composition may really crystallise or unmix.", "caution": "Some of these results are doubtful; see the notes after them.", "cell": "Number 5 of 6. One cell's values scatter about the glass's.", "atoms_in_the_cell": {"B": 13, "N": 27, "O": 33, "Si": 27}, "structure": {"method": "A learned potential's quench, last relaxed in r²SCAN+rVV10 by our DFT code.", "cubic_cell_side_angstrom": 10.865, "positions_angstrom": {"B": [[9.99, 0.62, 4.43], [5.21, 9.31, 7.16], [1.0, 6.67, 7.13], [9.47, 4.07, 8.61], [8.65, 8.81, 1.71], [9.21, 6.77, 0.58], [9.66, 2.56, 10.24], [3.69, 0.25, 0.79], [9.11, 0.19, 2.74], [0.21, 2.46, 5.64], [6.45, 4.27, 2.05], [3.15, 2.32, 2.27], [9.98, 4.6, 4.48]], "N": [[3.89, 1.6, 1.27], [5.88, 8.1, 7.47], [8.64, 8.09, 0.48], [8.82, 10.71, 4.09], [10.18, 9.68, 9.74], [0.68, 10.28, 1.18], [10.31, 1.11, 3.0], [8.71, 5.85, 1.55], [10.73, 3.41, 4.57], [2.14, 9.33, 9.87], [9.25, 5.61, 4.22], [4.16, 7.52, 2.63], [1.74, 5.49, 7.36], [3.16, 3.71, 8.24], [1.09, 2.56, 6.76], [5.72, 4.21, 7.37], [1.7, 2.03, 2.49], [3.25, 9.92, 1.48], [4.06, 9.81, 7.89], [7.49, 3.53, 2.29], [4.29, 0.17, 10.35], [6.07, 9.63, 1.83], [10.77, 1.03, 5.52], [2.84, 0.5, 5.91], [8.77, 10.38, 1.48], [8.79, 8.21, 3.01], [0.65, 7.54, 8.3]], "O": [[7.44, 10.01, 10.12], [2.7, 4.01, 5.29], [7.67, 6.16, 6.86], [1.92, 7.59, 1.1], [10.24, 5.18, 8.54], [0.55, 6.83, 5.86], [10.04, 2.83, 8.98], [10.29, 6.51, 10.68], [3.93, 6.38, 8.75], [6.52, 6.16, 9.18], [4.85, 8.36, 9.96], [5.5, 5.15, 1.85], [4.64, 5.42, 4.27], [6.78, 6.68, 3.49], [8.17, 4.09, 8.34], [0.94, 10.45, 7.69], [10.35, 3.75, 1.99], [10.05, 1.41, 0.04], [1.31, 7.63, 3.45], [8.0, 8.53, 5.73], [5.17, 2.88, 9.83], [2.26, 8.79, 5.51], [1.62, 10.44, 3.72], [4.19, 9.88, 3.92], [10.48, 9.02, 5.0], [6.57, 1.21, 0.5], [3.78, 3.24, 3.03], [4.72, 1.67, 7.56], [8.9, 3.51, 10.86], [2.43, 5.41, 2.9], [1.71, 5.53, 9.96], [8.42, 8.2, 8.37], [5.5, 10.3, 6.21]], "Si": [[8.83, 4.14, 1.48], [0.92, 8.07, 4.94], [2.76, 5.3, 8.73], [5.29, 6.3, 3.07], [5.3, 7.21, 8.88], [3.36, 4.51, 3.93], [6.94, 10.5, 0.77], [7.52, 7.74, 7.07], [10.18, 10.69, 0.25], [2.84, 10.11, 4.74], [3.85, 9.6, 9.53], [6.96, 5.09, 7.91], [0.77, 9.23, 8.81], [8.37, 6.52, 3.12], [0.32, 6.19, 9.39], [1.08, 0.42, 2.49], [8.62, 8.92, 9.79], [1.25, 0.79, 6.63], [1.95, 9.16, 0.68], [5.09, 1.63, 10.82], [2.48, 7.01, 2.52], [4.26, 0.33, 6.89], [2.18, 3.9, 6.84], [8.93, 9.04, 4.52], [0.2, 2.74, 2.97], [4.81, 3.18, 8.21], [4.58, 9.24, 2.43]]}}, "density": {"method": "The volume that VASP's r²SCAN+rVV10 gave after the learned potential's quench.", "known_error": "It was 4% from the measured density (root mean square) in 45 oxide glasses and dense films.", "g_per_cm3": 2.34}, "thermal_conductivity": {"method": "Calculated by the harmonic theory of Allen and Feldman, in r²SCAN+rVV10 without spin, by our plane-wave PAW DFT code. That relaxed the cell's atoms again at its volume, to 0.003 eV/Å, and found its force constants by perturbation theory, at 500 eV and Γ. They were interpolated to 4×4×4 wavevectors, with the long-ranged forces of the Born charges. A mode's diffusivity sums its couplings to the others by the heat flux, and we gave that sum's delta function a Gaussian's standard deviation of 1.8 meV, which is four spacings of the lower half of the modes. The modes have Bose–Einstein statistics, and the structure is frozen at every temperature. Anharmonicity, the long free paths of sound waves, any electrons' heat and a film's interfaces are left out.", "known_error": "It usually reads low, and it failed its check on films. For about 55 bulk oxide glasses at room temperature, it gave a median 0.8 of the measured value, and 0.65 to 1.1 for eight in ten. About a quarter of those were measured as diffusivities, which we multiplied by our own heat capacities. For 19 oxide and nitride films the median was 0.8 too, but that range was 0.5 to 1.6, and it predicted the changes between one laboratory's films no better than assuming none. In–Zn and In–Ga–Zn oxides read 0.45 to 0.75, and no oxide of Hf or Zr could be checked. Other temperatures are nearly unchecked, and the cold values can be much lower still, as Si₃N₄'s was at 100 K.", "at_300_k_w_per_m_k": 0.921, "along_x_y_and_z_at_300_k_w_per_m_k": [0.884, 1.03, 0.848], "by_temperature_w_per_m_k": {"100 K": 0.383, "150 K": 0.577, "200 K": 0.724, "250 K": 0.835, "300 K": 0.921, "400 K": 1.04, "500 K": 1.12, "600 K": 1.17}}, "dielectric_response": {"method": "Perturbation theory in r²SCAN+rVV10 by our DFT code, on a shifted 2×2×2 mesh, with the ions' part from the harmonic modes at Γ. One soft mode can dominate that part in a cell.", "known_error": "These weren't themselves checked against measurements. In 356 oxide cells both constants were a median 2% above those of a method in VASP, whose static constant erred by about 25% against measured oxides. That one was 1.6 to 1.8 times too high for five of nine films with much La or Zr, and only 0.4 to 0.6 of the four highest measured constants, those of Nb₂O₅, SrTa₂O₆, LaLuO₃ and a bismuth borate.", "electronic_dielectric_constant": 2.76, "static_dielectric_constant": 5.02, "mean_born_charges_e": {"B": 1.98, "N": -2.05, "O": -1.75, "Si": 3.23}}, "notes_on_the_results": {"caution": ["In this cell, as last relaxed in r²SCAN+rVV10 by our DFT code, boron has only two neighbours within 2 Å at 2 of 13 sites. The learned potential's fast quench often leaves such atoms, which a real glass needn't have. In r²SCAN+rVV10, cells with them typically have a harmonic mode at 1,800 to 2,100 cm⁻¹, which cells without them lack."]}, "run_times": ["r²SCAN+rVV10 relaxation, perturbation theory with a field and Allen–Feldman sums in our DFT code (100 atoms): 401 s on 16 vCPUs (AMD EPYC)."]}